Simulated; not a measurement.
{"formula": "Ba2IrAl", "space_group": "R3m", "property": "Bader charges", "method": {"name": "r²SCAN+rVV10, with Bader's analysis of the density", "program": "our DFT code", "known_error": "In our tests on over 100 crystals, our DFT code's and VASP's mean charges of an element differed by 0.01 e in the median, and by about 0.3 e at most, in perchlorates, where our DFT code's match a calculation with all the electrons."}, "notes": ["Sites are numbered by element in the order of the structure's list, and are given only where an element's atoms differ by 0.05 e or more.", "A Bader charge is not an oxidation state: in a salt it's usually smaller, and in an alloy it also counts how the atoms share the space.", "Our own script averages the atoms' charges, and gives any maximum of the density on a bond between two like atoms of a non-metal or metalloid to those atoms.", "Electrons between the atoms, as in an electride, count as an atom's unless the density has a maximum there.", "The values leave out spin–orbit coupling."], "caution": "The crystal's structure or ground state is in some doubt; see the notes after the results.", "values": {"mean_charges_e": {"Ba": 0.79, "Ir": -2.9, "Al": 1.32}, "charges_of_unlike_sites_e": {"Ba1": 0.73, "Ba2": 0.85}, "mean_basin_volumes_Å3": {"Ba": 46.0, "Ir": 39.9, "Al": 12.9}}, "structure": {"cell": {"a": 4.341, "c": 26.598}, "sites": [["Ba", "3a", 0, 0, 0], ["Ba", "3a", 0, 0, 0.1706], ["Ir", "3a", 0, 0, 0.4182], ["Al", "3a", 0, 0, 0.752]], "relaxed_in": "r²SCAN+rVV10", "starting_structure": "a calculated one from the Alexandria database"}, "ground_state": {"method": "r²SCAN+rVV10", "program": "our DFT code", "energy_above_hull_meV_per_atom": 110, "magnetic_order": "ferromagnetic", "kind_of_order_is_decided_in_this_method": false}, "notes_on_the_results": {"notes": ["The remaining notes are on the crystal's structure and ground state.", "The crystal's relaxation began in space group Cm with 4 atoms in the primitive cell, and ended within 0.03 Å of the higher symmetry of space group R3m.", "The magnetic order is undecided, since a rougher run with opposed spins, which are slight within the atomic spheres, ended near or below parallel spins and wasn't followed up. DFT often gives a metal weak moments that the real one lacks, so this one's may not be real."]}, "run_times": {"this_property": ["Our DFT code, r²SCAN+rVV10 single point with Bader charges, 2 runs (4 atoms, 1,575 k-points, spin-polarised): 2.1 to 3.0 min each on 16 vCPUs."]}}